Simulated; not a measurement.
{"defect": "a vacancy of O", "place": "0.3 Å into the orthorhombic HfO₂ from interface 1, orthorhombic HfO₂(100) under amorphous SiO₂", "stack": "orthorhombic HfO₂(100) on amorphous SiO₂", "series": ["the O vacancy in a stack of orthorhombic HfO₂(100) on amorphous SiO₂, by its depth at interface 1, orthorhombic HfO₂(100) under amorphous SiO₂"], "model": "The clean cell has 261 atoms and is 11.3 × 11.3 Å in the plane. It repeats 13 Å of orthorhombic HfO₂ and 13 Å of amorphous SiO₂, with no vacuum. The periodic stack has 13 Å of orthorhombic HfO₂(100), at its own lattice, and 13 Å of amorphous SiO₂, with two abrupt interfaces and no hydrogen. The crystal's longest axis is normal to the interfaces, so it is polarised along them, and not across them. The glass was melted and quenched between the crystal's faces, with springs to keep the crystal whole, on the learned potential NEP89, and then annealed on the learned potential PET-MAD, while a restraint kept the layers from polarising along the normal. This one was chosen from 8 that r²SCAN relaxed, by their energies, gaps, built-in fields and odd coordinations. r²SCAN aged it by keeping whichever of 210 local disturbances lowered it, and relaxed its atoms and its period. It is one model of many possible local structures.", "method": "Plane-wave PAW DFT in our DFT code, with waves that fade out about a cutoff of 510 eV and end at 561, the one k-point (¼, ¼, ¼) and 0.01 eV of Gaussian smearing. The meta-GGA r²SCAN and the screened hybrid HSE06 each relaxed all the atoms, at a fixed lattice. The learned potential PET-MAD, which knows no charge, relaxed 42 starts near this site and proposed 10 forms. Rough neutral single points, and then the relaxed states' orbitals, suggested which charges could be stable with the Fermi level between about -0.6 and 6.9 eV on HSE06's scale below. No charge past ±4 was tried, nor past ±2 in a cell that differs from the clean one only by an O atom or an added H. r²SCAN relaxed the likeliest forms, and some that were built by rule, with the charge +2, +1, 0, −1 or −2. In each charge that it held, it also relaxed any new form among the lowest two that another learned potential found from those forms and 32 or more distortions. That search had two rounds, whose starts and forms are counted together, repeats included. The second had more and other distortions, and handed up to twice as many forms to r²SCAN. HSE06 relaxed the lowest of them and further starts, with the charge +2, +1, 0, −1 or −2. Each charge's lowest state was then solved again, in every functional, with a free spin and a search for lower electronic states. A charge counts only if it stays at the defect. Its periodic images are removed by this study's own solution of Komsa and Pasquarello's model, with a Gaussian charge and a fitted dipole between layers of calculated permittivity, lined up at the far atoms. As a check, HSE06 relaxed each state again in a cell of twice the area, without that search. A layer's band edges are calculated apart, in the same functional on a k-mesh, and lined up by the potential at its inner atoms. They are the bulk material's, and lack a thin layer's confinement, though a monolayer's are those of the lone sheet. A crystal's have r²SCAN's shift from spin–orbit coupling, which nothing else has, and a glass's lie in the tails of its bands. No energy has vibrations or temperature.", "known_errors": "Against 10 measured levels of dangling bonds at Si and SiC under SiO₂, HSE06 was 0.58 eV off on average (28% of the gap). That failed our check, as it did no better between like cases than predicting no change. On Si its +1/0 levels were on average 0.31 eV too low (28%), and its 0/−1 levels 0.13 eV too high (12%). On SiC those of a C adatom over a second-layer C, which may not be the measured centre, were 2.01 eV too high (62%). Against 46 measured levels of main-group defects in bulk crystals, placed in the middle of such stacks' channels, HSE06 gave a value for 43, and was 0.13 eV off on average (7% of the gap). That missed our marks, but beat predicting no change between like cases. Against 24 measured levels of transition metals placed likewise, HSE06 was 0.18 eV off on average (13% of the gap). That passed our check. Against 9 measured levels in insulators, which are less surely assigned, HSE06 gave a value for 7, and was 0.54 eV off on average (8% of the insulator's calculated gap), mostly too low. That missed our marks, but beat predicting no change between like cases. Against 36 measured valence offsets at insulators, HSE06 was 0.73 eV off on average (36% of their size), mostly too low. That missed our marks, but beat predicting no change between like cases. HSE06's isotropic hyperfine couplings were a median of 22% from 9 measured ones. That missed our marks, but beat predicting no change between like cases. This stack's HSE06 barrier for holes from orthorhombic HfO₂ into amorphous SiO₂, as a mean over its interfaces, is 0.52 eV (52%) under the median of 2 laboratories' measurements. A 4×4 k-mesh moved r²SCAN's formation energies of seven defects by up to 0.03 eV (about 1%) in a stack on Si that is 12 Å wide, and a Si vacancy's by 0.18 eV (about 5%) in one of 11 Å. The search for forms had one round unless the method says two, and it can miss a lower one, above all in a glass. After one round, a harder search put some charge over 0.1 eV lower in r²SCAN in 18 of 70 random defects, by 0.55 eV on average (19% of those formation energies) and up to 1.3. After two, a third round did so in 8 of 50 others, by 0.47 eV on average (23% of those formation energies) and up to 1.0. A state with fewer than two unpaired electrons had our DFT code's light search for lower electronic states, and its standard one lowered none of 180 such states. In 139 defects, VASP's r²SCAN levels on the same structures differed by 0.02 eV on average (0.8% of the first layer's HSE06 gap).", "notes": ["In HSE06 these atoms have left their sites in the clean stack, by up to 1.6 Å: in charge +1, Si169. The energies and levels of such a charge include that rearrangement."], "conventions": "Edges, levels and orbitals count from each functional's own valence edge of orthorhombic HfO₂, where that layer comes nearest to the defect. A formation energy has the Fermi level there, and exchanges atoms with O₂ molecules. Atoms keep their numbers in the clean stack. The near atoms' places count from the defect's centre, with z across the layers. Each is at its periodic image nearest that, so a bond may cross the cell's edge. An IAO charge is an atom's charge in our DFT code's intrinsic atomic orbitals. A distortion includes any shift of whole layers against each other, which so small a cell can exaggerate.", "the_site_in_the_clean_stack_in_HSE06": {"atoms": [{"atom": "O233", "bonds_angstrom": ["Si 1.603", "Hf 2.140", "Hf 2.180"], "bond_angles_degrees": [103.0, 116.1, 130.7], "iao_charge": -0.85}], "distances_between_its_neighbours_angstrom": [2.98, 3.41, 3.67]}, "band_edges_eV": {"HSE06": {"orthorhombic HfO₂": {"valence": 0.0, "conduction": 6.03}, "amorphous SiO₂": {"valence": -0.56, "conduction": 6.91}}, "HISS": {"orthorhombic HfO₂": {"valence": 0.0, "conduction": 6.91}, "amorphous SiO₂": {"valence": -0.6, "conduction": 7.94}}, "TASK": {"orthorhombic HfO₂": {"valence": 0.0, "conduction": 5.81}, "amorphous SiO₂": {"valence": -0.56, "conduction": 7.94}}, "r²SCAN": {"orthorhombic HfO₂": {"valence": 0.0, "conduction": 4.89}, "amorphous SiO₂": {"valence": -0.49, "conduction": 5.87}}, "G₀W₀ from HSE06, in the bulk crystal, on HSE06's scale, with no like correction to the defect's levels": {"known_error": "G₀W₀'s edges aren't shown to be better than the hybrids'. It has no vertex terms or vibrations, its gap of Si is 1.41 eV, or 26% over the 1.12 measured at room temperature, and a start from r²SCAN made seven crystals' gaps 6 to 15% narrower.", "orthorhombic HfO₂": {"valence": -0.82, "conduction": 6.08}}}, "lowest held charges as the Fermi level rises through the gap of orthorhombic HfO₂": {"HSE06": ["+2", "0", "−1", "−2"], "HISS": ["+2", "0", "−1", "−2"], "TASK": ["+2", "0", "−2"], "r²SCAN": ["+2", "0", "−1", "−2"]}, "charge_transition_levels": [{"charges": "+2/+1", "eV": {"HSE06": 4.68, "HISS": 5.34, "TASK": 4.38, "r²SCAN": 3.72}, "against orthorhombic HfO₂": {"in the gap": ["HSE06", "HISS", "TASK", "r²SCAN"]}, "in_HSE06": {"both_charges_can_be_the_lowest": false, "note": "The two charges differ in their bonds, so the distortion and any relaxation energy include that rebonding, which may have a barrier.", "from the edges of orthorhombic HfO₂, eV": {"over_valence": 4.68, "under_conduction": 1.35}, "from the edges of amorphous SiO₂, eV": {"over_valence": 5.24, "under_conduction": 2.23}, "at the fixed atoms of charge +1": {"vertical_level_eV": 1.19, "relaxation_energy_eV": 3.49}, "eV in a cell of twice the area": 4.73}}, {"charges": "+2/0", "eV": {"HSE06": 3.77, "HISS": 4.46, "TASK": 3.38, "r²SCAN": 2.94}, "against orthorhombic HfO₂": {"in the gap": ["HSE06", "HISS", "TASK", "r²SCAN"]}, "in_HSE06": {"both_charges_can_be_the_lowest": true, "mass_weighted_distortion_angstrom_root_u": 12.9, "note": "The two charges differ in their bonds, so the distortion and any relaxation energy include that rebonding, which may have a barrier.", "from the edges of orthorhombic HfO₂, eV": {"over_valence": 3.77, "under_conduction": 2.26}, "from the edges of amorphous SiO₂, eV": {"over_valence": 4.33, "under_conduction": 3.14}, "eV in a cell of twice the area": 3.82}}, {"charges": "+1/0", "eV": {"HSE06": 2.86, "HISS": 3.57, "TASK": 2.38, "r²SCAN": 2.17}, "against orthorhombic HfO₂": {"in the gap": ["HSE06", "HISS", "TASK", "r²SCAN"]}, "in_HSE06": {"both_charges_can_be_the_lowest": false, "mass_weighted_distortion_angstrom_root_u": 14.5, "note": "The two charges differ in their bonds, so the distortion and any relaxation energy include that rebonding, which may have a barrier.", "from the edges of orthorhombic HfO₂, eV": {"over_valence": 2.86, "under_conduction": 3.17}, "from the edges of amorphous SiO₂, eV": {"over_valence": 3.42, "under_conduction": 4.05}, "at the fixed atoms of charge +1": {"vertical_level_eV": 5.64, "relaxation_energy_eV": 2.78}, "at the fixed atoms of charge 0": {"vertical_level_eV": 0.64, "relaxation_energy_eV": 2.22}, "eV in a cell of twice the area": 2.91}}, {"charges": "0/−1", "eV": {"HSE06": 5.04, "HISS": 5.74, "TASK": 4.66, "r²SCAN": 4.18}, "against orthorhombic HfO₂": {"in the gap": ["HSE06", "HISS", "TASK", "r²SCAN"]}, "in_HSE06": {"both_charges_can_be_the_lowest": true, "mass_weighted_distortion_angstrom_root_u": 6.4, "note": "The two charges differ in their bonds, so the distortion and any relaxation energy include that rebonding, which may have a barrier.", "from the edges of orthorhombic HfO₂, eV": {"over_valence": 5.04, "under_conduction": 0.99}, "from the edges of amorphous SiO₂, eV": {"over_valence": 5.61, "under_conduction": 1.87}, "at the fixed atoms of charge 0": {"vertical_level_eV": 6.11, "relaxation_energy_eV": 1.07}, "at the fixed atoms of charge −1": {"vertical_level_eV": 3.14, "relaxation_energy_eV": 1.9}, "eV in a cell of twice the area": 5.03}}, {"charges": "−1/−2", "eV": {"HSE06": 5.13, "HISS": 5.87, "TASK": 4.61, "r²SCAN": 4.34}, "against orthorhombic HfO₂": {"in the gap": ["HSE06", "HISS", "TASK", "r²SCAN"]}, "in_HSE06": {"both_charges_can_be_the_lowest": true, "mass_weighted_distortion_angstrom_root_u": 3.0, "from the edges of orthorhombic HfO₂, eV": {"over_valence": 5.13, "under_conduction": 0.9}, "from the edges of amorphous SiO₂, eV": {"over_valence": 5.69, "under_conduction": 1.78}, "at the fixed atoms of charge −1": {"vertical_level_eV": 6.06, "relaxation_energy_eV": 0.93}, "at the fixed atoms of charge −2": {"vertical_level_eV": 4.13, "relaxation_energy_eV": 1.0}, "eV in a cell of twice the area": 5.13}}], "U = E(q+1) + E(q−1) − 2E(q), in eV, by q": {"+1": {"HSE06": -1.82, "HISS": -1.76, "TASK": -2.0, "r²SCAN": -1.56}, "0": {"HSE06": 2.18, "HISS": 2.16, "TASK": 2.29, "r²SCAN": 2.02}, "−1": {"HSE06": 0.09, "HISS": 0.14, "TASK": -0.05, "r²SCAN": 0.16}}, "charge_states": [{"charge": "+2", "formation_energy_eV": {"HSE06": -2.11, "HISS": -3.01}, "in_HSE06": {"net_spin_moment_mu_B": 0, "atoms": [{"atom": "Si169", "bonds_angstrom": {"O254": 1.568, "O214": 1.615, "O135": 1.621, "O242": 1.695}, "bond_angles_degrees": [99.1, 102.6, 103.3, 109.1, 110.6, 128.2], "iao_charge": 1.76, "iao_charge_in_the_clean_stack": 1.78}, {"atom": "Hf46", "bonds_angstrom": {"O243": 1.918, "O121": 2.0, "O225": 2.026, "O117": 2.029, "O98": 2.252, "O103": 2.535}, "iao_charge": 1.54, "iao_charge_in_the_clean_stack": 1.56}, {"atom": "Hf44", "bonds_angstrom": {"O97": 1.979, "O250": 1.992, "O126": 2.047, "O103": 2.096, "O119": 2.212, "O242": 2.496}, "iao_charge": 1.6, "iao_charge_in_the_clean_stack": 1.58}, {"atom": "Hf45", "bonds_angstrom": {"O137": 1.911, "O127": 2.049, "O100": 2.062, "O134": 2.096, "O117": 2.1, "O101": 2.214}, "iao_charge": 1.51, "iao_charge_in_the_clean_stack": 1.51}, {"atom": "O225", "bonds_angstrom": {"Si177": 1.637, "Hf46": 2.026}, "bond_angles_degrees": [120.9], "iao_charge": -0.87, "iao_charge_in_the_clean_stack": -0.85}, {"atom": "Hf50", "bonds_angstrom": {"O127": 1.945, "O119": 1.994, "O196": 2.023, "O105": 2.094, "O214": 2.165, "O242": 2.645, "O92": 2.703}, "iao_charge": 1.58, "iao_charge_in_the_clean_stack": 1.58}, {"atom": "O135", "bonds_angstrom": {"Si169": 1.621, "Si159": 1.664}, "bond_angles_degrees": [124.4], "iao_charge": -0.9, "iao_charge_in_the_clean_stack": -0.88}], "distances_across_the_defect_angstrom": {"Si169–Hf44": 3.73, "Hf46–Hf44": 4.01, "Si169–Hf46": 4.52}, "new_bonds_angstrom": {"Hf50–O92": 2.7, "O135–Si169": 1.62}, "broken_bonds_angstrom": {"Hf45–O225": 2.94, "Hf50–O135": 2.98}, "largest_move_of_a_host_atom_angstrom": {"within 5 Å": 1.04, "beyond": 0.33}, "localised_orbitals": [{"eV": 5.7, "spin": "both", "filling": 0.0, "share_on_the_near_atoms": 0.44, "largest_shares": {"Hf44": 0.19, "Hf46": 0.06, "O103": 0.04, "Hf39": 0.04}}], "included_correction_for_periodic_images_eV": 0.14, "near_atoms_angstrom": {"O225": [-0.77, -1.89, 0.51], "O103": [0.25, -0.23, -2.22], "Hf44": [2.01, 0.11, -1.13], "O254": [-0.49, 1.08, 2.03], "Hf46": [-1.82, -1.09, -1.03], "O242": [1.66, 1.83, 0.65], "Si169": [0.14, 2.29, 1.26], "O214": [-0.63, 2.54, -0.14], "O121": [-2.46, 0.76, -1.43], "O126": [1.99, -1.91, -1.46], "O250": [3.16, -0.41, 0.41], "O119": [1.4, 1.99, -2.12], "O117": [-0.94, -2.47, -2.23], "Si162": [-0.52, 0.32, 3.48], "O235": [0.07, -1.16, 3.35], "Si177": [-1.37, -3.14, 1.38], "O243": [-3.3, -1.8, -0.05], "Hf50": [0.94, 3.66, -1.13], "Si154": [3.01, 2.02, 1.72], "O92": [-1.12, 2.89, -2.7], "O97": [3.26, 0.42, -2.63], "O135": [0.42, 3.79, 1.8], "Hf45": [-0.24, -4.19, -1.25], "O98": [-3.32, -1.55, -2.64], "O134": [-1.79, -4.21, 0.16], "O137": [1.36, -4.44, -0.24], "O196": [2.3, 4.42, 0.16], "O100": [0.92, -4.01, -2.95], "Si159": [1.91, 4.53, 1.78], "O127": [-0.29, 5.1, -1.59], "O105": [2.45, 4.3, -2.43], "O101": [-2.05, -4.67, -2.42]}}, "change of HSE06's formation energy in a cell of twice the area, eV": -0.09}, {"charge": "+1", "formation_energy_eV": {"HSE06": 2.57, "HISS": 2.33, "r²SCAN": 3.46}, "in_HSE06": {"net_spin_moment_mu_B": 1, "atoms": [{"atom": "Si169", "bonds_angstrom": {"O254": 1.62, "O214": 1.657, "O135": 1.68}, "bond_angles_degrees": [94.0, 104.4, 122.0], "iao_charge": 1.35, "iao_charge_in_the_clean_stack": 1.78}, {"atom": "Hf46", "bonds_angstrom": {"O243": 1.925, "O225": 2.011, "O121": 2.013, "O117": 2.032, "O98": 2.294, "O103": 2.468}, "iao_charge": 1.55, "iao_charge_in_the_clean_stack": 1.56}, {"atom": "Hf44", "bonds_angstrom": {"O97": 1.998, "O250": 2.018, "O126": 2.107, "O103": 2.125, "O242": 2.164, "O119": 2.246}, "iao_charge": 1.6, "iao_charge_in_the_clean_stack": 1.58}, {"atom": "Hf45", "bonds_angstrom": {"O137": 1.909, "O100": 2.044, "O127": 2.044, "O134": 2.092, "O117": 2.143, "O101": 2.201}, "iao_charge": 1.5, "iao_charge_in_the_clean_stack": 1.51}, {"atom": "O225", "bonds_angstrom": {"Si177": 1.629, "Hf46": 2.011}, "bond_angles_degrees": [118.9], "iao_charge": -0.86, "iao_charge_in_the_clean_stack": -0.85}, {"atom": "O242", "bonds_angstrom": {"Si154": 1.663, "Hf44": 2.164, "Hf50": 2.242}, "bond_angles_degrees": [104.4, 122.9, 126.1], "iao_charge": -0.86, "iao_charge_in_the_clean_stack": -0.87}], "distances_across_the_defect_angstrom": {"Hf46–Hf44": 3.97, "Si169–Hf44": 4.42, "Si169–Hf46": 4.65}, "new_bonds_angstrom": {"O135–Si169": 1.68}, "broken_bonds_angstrom": {"Hf45–O225": 3.21, "Si169–O242": 2.91}, "largest_move_of_a_host_atom_angstrom": {"within 5 Å": 1.58, "beyond": 0.36}, "hirshfeld_spins": {"Si169": 0.57}, "hyperfine_couplings_MHz": [{"atom": "Si169", "isotope": "Si-29", "isotropic": -1341.8, "principal_values": [-1463.6, -1281.8, -1280.1]}, {"atom": "O135", "isotope": "O-17", "isotropic": -76.4, "principal_values": [-93.5, -68.3, -67.3]}, {"atom": "O254", "isotope": "O-17", "isotropic": -51.2, "principal_values": [-81.6, -36.9, -35.0]}, {"atom": "O214", "isotope": "O-17", "isotropic": -46.7, "principal_values": [-69.2, -35.8, -35.2]}], "localised_orbitals": [{"eV": 2.06, "spin": "up", "filling": 1.0, "share_on_the_near_atoms": 0.71, "largest_shares": {"Si169": 0.52, "O254": 0.1, "O213": 0.1, "O214": 0.08}}, {"eV": 5.21, "spin": "down", "filling": 0.0, "share_on_the_near_atoms": 0.68, "largest_shares": {"Si169": 0.48, "O254": 0.09, "O213": 0.08, "O214": 0.07}}], "included_correction_for_periodic_images_eV": 0.03, "near_atoms_angstrom": {"O225": [-0.8, -1.78, 0.6], "O103": [0.2, -0.24, -2.2], "Hf44": [1.97, 0.17, -1.09], "Hf46": [-1.79, -1.1, -1.02], "O254": [-0.15, 1.2, 2.02], "O214": [-0.75, 2.46, -0.17], "O242": [1.9, 1.82, 0.3], "O121": [-2.56, 0.72, -1.42], "O126": [1.96, -1.91, -1.45], "Si169": [-0.63, 2.65, 1.47], "O119": [1.3, 2.01, -2.19], "O250": [3.24, -0.46, 0.35], "Si162": [-0.36, 0.41, 3.42], "O117": [-0.93, -2.54, -2.17], "O235": [0.15, -1.11, 3.36], "Si177": [-1.36, -3.1, 1.37], "Hf50": [1.0, 3.5, -0.88], "O243": [-3.27, -1.88, -0.08], "Si154": [2.95, 1.98, 1.58], "O97": [3.21, 0.44, -2.64], "O135": [0.42, 3.95, 1.37], "Hf45": [-0.2, -4.33, -1.25], "O134": [-1.74, -4.18, 0.15], "O98": [-3.32, -1.57, -2.66], "O137": [1.39, -4.44, -0.21], "O100": [0.92, -4.05, -2.94], "O127": [-0.25, 4.95, -1.55], "O101": [-2.02, -4.74, -2.42]}}, "change of HSE06's formation energy in a cell of twice the area, eV": -0.04, "higher_forms_without_the_electronic_search": {"r²SCAN": [{"eV_higher": 0.13, "net_spin_moment_mu_B": 1, "new_bonds_angstrom": {"Hf50–O92": 2.51, "O135–Si169": 1.62}, "broken_bonds_angstrom": {"Hf46–O98": 2.95, "Hf50–O135": 3.22, "Hf50–O242": 2.89}}, {"eV_higher": 0.5, "net_spin_moment_mu_B": 1, "new_bonds_angstrom": {"Hf50–O92": 2.8, "O135–Si169": 1.63}, "broken_bonds_angstrom": {"Hf45–O225": 3.03, "Hf50–O135": 2.91}}, {"eV_higher": 0.56, "net_spin_moment_mu_B": 1, "broken_bonds_angstrom": {"Hf45–O225": 3.09}}]}}, {"charge": "0", "formation_energy_eV": {"HSE06": 5.43, "HISS": 5.9, "r²SCAN": 5.62}, "in_HSE06": {"net_spin_moment_mu_B": 0, "atoms": [{"atom": "Si169", "bonds_angstrom": {"O254": 1.596, "O214": 1.647, "O242": 1.757, "Hf46": 2.94}, "bond_angles_degrees": [96.3, 100.2, 105.6, 110.0, 111.2, 131.5], "iao_charge": 1.08, "iao_charge_in_the_clean_stack": 1.78}, {"atom": "Hf46", "bonds_angstrom": {"O243": 1.924, "O117": 2.02, "O121": 2.046, "O225": 2.088, "O103": 2.485, "O98": 2.651, "Si169": 2.94}, "iao_charge": 1.43, "iao_charge_in_the_clean_stack": 1.56}, {"atom": "Hf44", "bonds_angstrom": {"O97": 2.01, "O250": 2.046, "O126": 2.073, "O103": 2.1, "O119": 2.244, "O242": 2.299}, "iao_charge": 1.49, "iao_charge_in_the_clean_stack": 1.58}], "distances_across_the_defect_angstrom": {"Si169–Hf44": 2.87, "Si169–Hf46": 2.94, "Hf46–Hf44": 3.66}, "new_bonds_angstrom": {"Hf46–Si169": 2.94}, "largest_move_of_a_host_atom_angstrom": {"within 5 Å": 0.39, "beyond": 0.1}, "localised_orbitals": [{"eV": 1.23, "spin": "both", "filling": 1.0, "share_on_the_near_atoms": 0.91, "largest_shares": {"Si169": 0.39, "Hf46": 0.1, "O214": 0.08, "O254": 0.08}}, {"eV": 5.84, "spin": "both", "filling": 0.0, "share_on_the_near_atoms": 0.81, "largest_shares": {"Hf44": 0.2, "Hf46": 0.19, "Si169": 0.17, "O254": 0.04}}], "included_correction_for_periodic_images_eV": 0.0, "near_atoms_angstrom": {"Si169": [-0.12, 1.1, 0.58], "Hf46": [-1.54, -1.0, -0.91], "Hf44": [1.95, 0.1, -1.14], "O242": [1.56, 1.62, 0.55], "O254": [-0.52, 1.04, 2.12], "O103": [0.3, -0.23, -2.39], "O225": [-0.58, -2.33, 0.39], "O214": [-0.74, 2.44, -0.15], "O121": [-2.45, 0.74, -1.47], "O126": [1.89, -1.94, -1.5], "O119": [1.33, 2.06, -2.04], "O250": [3.19, -0.65, 0.31], "O117": [-0.94, -2.41, -2.23], "O243": [-3.12, -1.7, -0.07], "Si162": [-0.52, 0.24, 3.52], "O235": [0.1, -1.23, 3.38], "Si154": [2.79, 1.92, 1.7], "O97": [3.25, 0.48, -2.62], "O98": [-3.41, -1.55, -2.7]}}, "change of HSE06's formation energy in a cell of twice the area, eV": 0.0, "higher_forms_without_the_electronic_search": {"r²SCAN": [{"eV_higher": 1.13, "net_spin_moment_mu_B": 0, "new_bonds_angstrom": {"O135–Si169": 1.83}, "broken_bonds_angstrom": {"Hf45–O225": 3.25, "Si169–O242": 3.13}}, {"eV_higher": 2.22, "net_spin_moment_mu_B": 0, "new_bonds_angstrom": {"Hf49–O250": 2.53, "Hf50–O92": 2.5, "O135–Si169": 1.63}, "broken_bonds_angstrom": {"Hf46–O98": 3.09, "Hf50–O135": 3.25, "Hf50–O242": 2.94}}]}}, {"charge": "−1", "formation_energy_eV": {"HSE06": 10.47, "HISS": 11.64, "r²SCAN": 9.8}, "in_HSE06": {"net_spin_moment_mu_B": 1, "atoms": [{"atom": "Si169", "bonds_angstrom": {"O254": 1.613, "O214": 1.673, "Hf46": 2.71, "Hf44": 2.849}, "bond_angles_degrees": [86.7, 98.9, 106.7, 110.0, 117.8, 131.5], "iao_charge": 0.76, "iao_charge_in_the_clean_stack": 1.78}, {"atom": "Hf46", "bonds_angstrom": {"O243": 1.911, "O121": 2.051, "O117": 2.054, "O225": 2.108, "O98": 2.463, "O103": 2.615, "Si169": 2.71}, "iao_charge": 1.35, "iao_charge_in_the_clean_stack": 1.56}, {"atom": "Hf44", "bonds_angstrom": {"O250": 2.04, "O97": 2.097, "O103": 2.14, "O126": 2.144, "O242": 2.167, "O119": 2.26, "Si169": 2.849}, "iao_charge": 1.46, "iao_charge_in_the_clean_stack": 1.58}, {"atom": "O242", "bonds_angstrom": {"Si154": 1.649, "Hf44": 2.167, "Hf50": 2.282}, "bond_angles_degrees": [108.0, 121.6, 125.5], "iao_charge": -0.86, "iao_charge_in_the_clean_stack": -0.87}], "distances_across_the_defect_angstrom": {"Si169–Hf46": 2.71, "Si169–Hf44": 2.85, "Hf46–Hf44": 3.82}, "new_bonds_angstrom": {"Hf46–Si169": 2.71}, "broken_bonds_angstrom": {"Si169–O242": 2.51}, "largest_move_of_a_host_atom_angstrom": {"within 5 Å": 0.75}, "hirshfeld_spins": {"Si169": 0.39, "Hf44": 0.19, "Hf46": 0.16}, "hyperfine_couplings_MHz": [{"atom": "Hf44", "isotope": "Hf-177", "isotropic": 179.4, "principal_values": [165.9, 169.2, 203.0]}, {"atom": "Hf46", "isotope": "Hf-177", "isotropic": 104.4, "principal_values": [94.4, 98.6, 120.2]}, {"atom": "Si169", "isotope": "Si-29", "isotropic": 9.9, "principal_values": [-108.3, 64.9, 73.0]}, {"atom": "O242", "isotope": "O-17", "isotropic": -36.5, "principal_values": [-48.3, -30.7, -30.4]}], "localised_orbitals": [{"eV": 0.76, "spin": "up", "filling": 1.0, "share_on_the_near_atoms": 0.81, "largest_shares": {"Si169": 0.3, "O254": 0.09, "O225": 0.09, "O214": 0.09}}, {"eV": 1.23, "spin": "down", "filling": 1.0, "share_on_the_near_atoms": 0.89, "largest_shares": {"Si169": 0.4, "Hf46": 0.08, "O254": 0.08, "O214": 0.08}}, {"eV": 3.73, "spin": "up", "filling": 1.0, "share_on_the_near_atoms": 0.93, "largest_shares": {"Si169": 0.41, "Hf44": 0.14, "Hf46": 0.11}}, {"eV": 5.72, "spin": "down", "filling": 0.0, "share_on_the_near_atoms": 0.89, "largest_shares": {"Si169": 0.36, "Hf44": 0.16, "Hf46": 0.14}}], "included_correction_for_periodic_images_eV": 0.07, "near_atoms_angstrom": {"Si169": [-0.43, 0.85, 0.48], "Hf44": [1.88, 0.19, -1.05], "Hf46": [-1.72, -1.08, -0.93], "O254": [-0.24, 1.07, 2.06], "O103": [-0.23, -2.4], "O225": [-0.64, -2.35, 0.36], "O214": [-0.76, 2.35, -0.18], "O242": [1.87, 1.84, 0.35], "O121": [-2.54, 0.71, -1.51], "O126": [1.9, -1.92, -1.46], "O119": [1.27, 2.08, -2.14], "O250": [3.2, -0.51, 0.33], "O117": [-0.95, -2.46, -2.23], "Si162": [-0.41, 0.32, 3.45], "O235": [0.11, -1.21, 3.38], "O243": [-3.23, -1.84, -0.04], "Hf50": [0.91, 3.64, -0.69], "Si154": [2.9, 2.03, 1.62], "O97": [3.2, 0.49, -2.66], "O98": [-3.39, -1.57, -2.67]}}, "change of HSE06's formation energy in a cell of twice the area, eV": -0.01}, {"charge": "−2", "formation_energy_eV": {"HSE06": 15.61, "HISS": 17.51, "r²SCAN": 14.15}, "in_HSE06": {"net_spin_moment_mu_B": 0, "atoms": [{"atom": "Si169", "bonds_angstrom": {"O254": 1.65, "O214": 1.744, "Hf46": 2.585, "Hf44": 2.748}, "bond_angles_degrees": [91.3, 96.1, 101.9, 111.4, 112.6, 136.6], "iao_charge": 0.47, "iao_charge_in_the_clean_stack": 1.78}, {"atom": "Hf46", "bonds_angstrom": {"O243": 1.91, "O121": 2.051, "O117": 2.102, "O225": 2.122, "O98": 2.565, "Si169": 2.585, "O103": 2.733}, "iao_charge": 1.27, "iao_charge_in_the_clean_stack": 1.56}, {"atom": "Hf44", "bonds_angstrom": {"O250": 2.047, "O242": 2.137, "O103": 2.157, "O126": 2.184, "O97": 2.224, "O119": 2.29, "Si169": 2.748}, "iao_charge": 1.4, "iao_charge_in_the_clean_stack": 1.58}, {"atom": "O242", "bonds_angstrom": {"Si154": 1.634, "Hf44": 2.137, "Hf50": 2.245}, "bond_angles_degrees": [107.9, 124.3, 126.8], "iao_charge": -0.85, "iao_charge_in_the_clean_stack": -0.87}], "distances_across_the_defect_angstrom": {"Si169–Hf46": 2.59, "Si169–Hf44": 2.75, "Hf46–Hf44": 3.82}, "new_bonds_angstrom": {"Hf46–Si169": 2.59}, "broken_bonds_angstrom": {"Si169–O242": 2.71}, "largest_move_of_a_host_atom_angstrom": {"within 5 Å": 0.86, "beyond": 0.35}, "localised_orbitals": [{"eV": 1.41, "spin": "both", "filling": 1.0, "share_on_the_near_atoms": 0.88, "largest_shares": {"Si169": 0.37, "O254": 0.1, "O214": 0.09, "Hf46": 0.09}}, {"eV": 4.65, "spin": "both", "filling": 1.0, "share_on_the_near_atoms": 0.92, "largest_shares": {"Si169": 0.41, "Hf44": 0.17, "Hf46": 0.13}}], "included_correction_for_periodic_images_eV": 0.25, "near_atoms_angstrom": {"Si169": [-0.46, 0.74, 0.45], "Hf44": [1.83, 0.21, -0.98], "Hf46": [-1.77, -1.07, -0.85], "O254": [-0.15, 1.08, 2.04], "O214": [-0.73, 2.33, -0.21], "O103": [0.29, -0.21, -2.43], "O225": [-0.65, -2.41, 0.36], "O242": [1.98, 1.91, 0.31], "O126": [1.89, -1.92, -1.45], "O121": [-2.57, 0.68, -1.56], "O250": [3.18, -0.52, 0.37], "O119": [1.26, 2.1, -2.15], "O117": [-0.96, -2.43, -2.23], "Si162": [-0.37, 0.34, 3.41], "O235": [0.1, -1.2, 3.38], "Hf50": [0.89, 3.62, -0.66], "O243": [-3.28, -1.9, -0.04], "Si154": [2.96, 2.06, 1.61], "O97": [3.19, 0.51, -2.71], "O98": [-3.46, -1.6, -2.71]}}, "change of HSE06's formation energy in a cell of twice the area, eV": -0.02, "higher_forms_without_the_electronic_search": {"r²SCAN": [{"eV_higher": 1.01, "net_spin_moment_mu_B": 0, "new_bonds_angstrom": {"Hf48–O250": 2.38, "Si169–O225": 1.77}, "broken_bonds_angstrom": {"Hf45–O225": 3.36, "Si169–O214": 3.41, "Si169–O242": 2.83}}]}}], "to_add_to_HSE06's_formation_energies_eV": {"with O from orthorhombic HfO₂ that is in equilibrium with the element Hf": -5.42}, "agreement_of_the_functionals": {"formation_energies_of_one_sign": "5 of 5"}, "run_times": ["r²SCAN relaxation in our DFT code (261 atoms): 95 s on 16 vCPUs (AMD EPYC).", "search of the defect's forms with the learned potential PET-MAD, 2 runs (260 atoms): 335 to 339 s each on 16 vCPUs (AMD EPYC).", "r²SCAN single point with a search for lower states in our DFT code (261 atoms): 261 s on 16 vCPUs (AMD EPYC).", "r²SCAN rough single points on the proposed forms in our DFT code, 3 runs (260 atoms): 63 to 397 s each on 16 vCPUs (AMD EPYC, AMD EPYC 9755, Intel Xeon).", "r²SCAN relaxation in our DFT code, 26 runs (260 to 261 atoms): 14 to 32 s each on one H100.", "relaxations with a learned potential, and not DFT, 10 runs (260 atoms): 4 to 11 s each on one shared H100.", "r²SCAN single point with a search for lower states in our DFT code, 6 runs (260 atoms): 18 to 27 s each on one H100.", "HSE06 relaxation in our DFT code (261 atoms): 481 s on 32 vCPUs (AMD EPYC).", "HSE06 single point with a search for lower states in our DFT code (261 atoms): 63 s on one H200.", "HSE06 relaxation in our DFT code, 11 runs (260 to 521 atoms): 23 to 166 s each on one H100.", "HSE06 single point with a search for lower states in our DFT code, 12 runs (260 atoms): 53 to 183 s each on one H100.", "HISS single point with a search for lower states in our DFT code, 5 runs (260 atoms): 67 to 83 s each on one H100.", "HISS single point with a search for lower states in our DFT code (261 atoms): 75 s on one H200.", "TASK single point with a search for lower states in our DFT code, 5 runs (260 atoms): 18 to 29 s each on one H100.", "TASK single point with a search for lower states in our DFT code (261 atoms): 414 s on 16 vCPUs (AMD EPYC).", "HSE06 relaxation in our DFT code (522 atoms): 42 s on one H200."]}